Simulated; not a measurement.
{"fragment": "cyclo[CH(SiH2)CHCHCHCH]", "formula": "SiC5H7", "face": "Ti₅Si₃(0001)", "about": "Part of a network of reactions for the thermal atomic layer deposition of Ti5Si3 on itself. The slab was cut from the crystal at rev-vdW-DF2's lattice (a = 7.444, c = 5.105 Å), and is 7.7 Å thick, with its lowest 53% of atoms held and Si and Ti outermost. In rev-vdW-DF2 it had the lowest surface energy of 13 endings of 3 low-index faces that aren't polar, each in its smallest cell, at chemical potentials midway between those of the film's equilibria with its two neighbouring solids. It's a magnet in rev-vdW-DF2, with up to 0.3 μB on an atom, and the learned potentials that proposed its structures take no spin. In rev-vdW-DF2's tests of this slab with Cl, CO and an adatom, a finer k-mesh than the energies' moved an energy of adsorption by up to 0.005 eV (0.2%), and more held layers by 0.08 eV (3.8%), where the percentages are of those energies' mean size. The moments lie in the slab's held underside, and the calculated crystal has none. They vary by a few μB a cell with the method and the k-mesh, at little cost in energy. r²SCAN+rVV10 would make the clean slab a stronger magnet, and 10 meV an atom lower than without spin, but that state isn't used.", "method": "Plane-wave PAW DFT. rev-vdW-DF2 made the structures and vibrations, from starts that learned potentials proposed, and r²SCAN+rVV10, optB88-vdW and RPBE are single points on those structures. optB88-vdW is close kin to rev-vdW-DF2, so their agreement shows little, and RPBE has no dispersion, so it binds large fragments too weakly. A star marks what is adsorbed. Each fragment is alone in its cell on a clean face, where a film that grows is crowded and rough. Energies are electronic, with no zero-point energy unless they say so. The slab is Ti54Si36, with its lowest 48 atoms held, in a cell of 1.44 nm² by 25 Å, with a dipole correction. Its k-mesh is 2×2 shifted for structures and 3×3 shifted for energies, which are extrapolated from a Gaussian smearing of 0.2 eV. Each energy had a search for lower electronic states. rev-vdW-DF2's also tested for a magnet, and the other methods have spin only where it found one. Free molecules and solids were relaxed in rev-vdW-DF2 too, in cells and meshes of their own, and each method has one cutoff for them and the slab. Atoms count as bonded within 1.22 times the sum of their covalent radii plus 0.1 Å, and hollows of different stacking aren't told apart. Wavenumbers are with the slab held still, so by the reduced mass the stretch of a bond to one of its atoms is too low, by up to about half where that atom is much the lighter.", "search": "The learned potential PET-MAD relaxed 112 starts, which were made by docking it at random sites. It then tried 96 changes to the lowest. Another learned potential relaxed 144 more starts. DFT relaxed 5 of the proposed structures.", "known_errors": ["Against 9 binding energies of H, O and small molecules on Ru, Rh and Ir, derived from measurements, the mean absolute error was 0.33 eV (29% of the mean size) in rev-vdW-DF2, 0.49 (43%) in r²SCAN+rVV10, 0.33 (29%) in optB88-vdW and 0.29 (25%) in RPBE. In rev-vdW-DF2, all of them were too strong. RPBE's error is mostly that of NH₃ and two alkanes, which it binds too weakly or not at all. In rev-vdW-DF2, 7 differences between them of over 0.2 eV (0.61 on average) were 25% off, and 100% had the right sign. So rev-vdW-DF2 missed our pass mark (0.2 eV and 25%, with differences under 50% off and 85% right in sign). Trends between faces are barely tested. No measured case had a halogen, a precursor or a large ligand, or was on Mo or a compound.", "A random 75 early fragments were searched again, about three times as hard and from another seed. In rev-vdW-DF2 that found a state over 0.1 eV lower (3% of a mean formation energy) in 6 of them, by at most 0.8 eV. The larger ones among them had had about 50 to 65 starts on PET-MAD, where later ones have 112."], "first_starts_that_became_something_else_on_PET-MAD": {"cyclo[C(SiH2)CHCHCHCH]* + H*": 7, "cyclo[CCHCH(SiH2)CHCH]* + H*": 4, "cyclo[CH(SiH)CHCHCHCH]* + H*": 2, "[CH]1[CH][CH]2[SiH2][CH]2[CH]1*": 2, "others": 3}, "formation_energy_eV": {"reaction": "SiH4(g) + 5 CH4(g) → cyclo[CH(SiH2)CHCHCHCH]* + 8.5 H2(g)", "rev-vdW-DF2": 3.34, "r²SCAN+rVV10": 4.0, "optB88-vdW": 3.43, "RPBE": 5.27, "range": "1.93 eV, 48% of their mean size (0.66 eV without RPBE)", "signs": "agree"}, "in_rev-vdW-DF2": {"bonded": "Si to 3 Ti; H to 1 Ti (×2); C to 1 Ti", "bonds_to_the_slab_Å": {"Si1–Ti(s)": [2.5, 2.51, 2.66], "H2–Ti(s)": [2.0], "H3–Ti(s)": [1.98], "C6–Ti(s)": [2.67]}, "own_bonds_Å": {"Si1–H2": 1.59, "Si1–H3": 1.6, "Si1–C4": 1.96, "C4–C6": 1.49, "C6–C8": 1.38, "C8–C10": 1.44, "C4–C12": 1.47, "C10–C12": 1.37}, "bader_charge_e": -0.71, "bader_charges_e": {"Si1": 1.19, "C4": -0.56, "C6": -0.19, "C8": -0.05, "C10": -0.03, "C12": -0.04}, "work_function_eV": {"clean": 4.54, "with_it": 4.14}, "d_band_centre_of_the_bonded_atoms_when_clean_eV": 0.95, "moment_of_the_cell_μB": {"clean": 2.07, "with_it": 0.41}, "largest_move_of_a_slab_atom_Å": 0.16, "wavenumbers_cm-1": "71 77 93 120 181 202 242 288 446 560 569 600 661 697 752 803 814 863 884 913 942 986 1033 1049 1065 1091 1110 1218 1275 1377 1407 1509 1586 1639 3023 3085 3113 3123 3135", "poses_and_their_eV_above_it_on_the_structures_mesh": [["Si to 3 Ti; H to 1 Ti (×2); C to 1 Ti", 0.0], ["Si to 3 Ti; H to 1 Ti; C to 1 Ti (×5)", 0.12], ["Si to 1 Si and 2 Ti; H to 1 Ti; C to 1 Ti (×2); C to 3 Ti", 0.14], ["Si to 2 Si and 2 Ti; H to 1 Ti; C to 1 Si and 1 Ti; C to 1 Ti (×2); C to 3 Ti", 0.21]], "structure_Å": "Si1 0.00 0.00 1.61; H2 0.08 -1.57 1.80; H3 1.45 0.66 1.78; C4 -0.94 0.53 3.25; H5 -1.09 -0.39 3.84; C6 -2.14 1.15 2.60; H7 -3.03 0.60 2.29; C8 -1.99 2.52 2.70; H9 -2.69 3.26 2.31; C10 -0.80 2.83 3.44; H11 -0.43 3.83 3.64; C12 -0.20 1.65 3.82; H13 0.74 1.56 4.36; Ti(s) -0.17 -1.76 -0.17; Ti(s) -1.79 1.06 -0.05; Ti(s) 1.43 1.03 -0.16"}, "doubts": ["Some of these results are doubtful; see the notes after them."], "notes_on_the_results": {"doubts": ["It has no spin in r²SCAN+rVV10, which would make the slab a stronger magnet. Its energy includes rev-vdW-DF2's change with spin less the clean slab's, of -0.01 eV.", "It had the program's warning on its electronic state: unconfirmed state.", "In DFT 1 of its 5 starts didn't stay whole, and the lowest of those became (Cp)* + SiH2*, so this minimum may be a high and short-lived one, whose energy is no guide to how strongly the face binds it."]}, "run_times": ["a search for a fragment's poses with the learned potential PET-MAD (103 atoms): 1,019 s on 16 vCPUs (Intel Xeon).", "relaxations with a learned potential, and not DFT (103 atoms): 24 s on one shared H100.", "rev-vdW-DF2 relaxation of a slab, 6 runs (90 to 103 atoms): 360 to 2,885 s each on 16 vCPUs (AMD EPYC, Intel Xeon).", "rev-vdW-DF2 single point on a slab, with a search for lower electronic states, 4 runs (90 to 103 atoms): 38 to 9,352 s each on 16 vCPUs (AMD EPYC, Intel Xeon).", "r²SCAN+rVV10 single point on a slab, with a search for lower electronic states, 2 runs (90 to 103 atoms): 195 to 334 s each on 16 vCPUs (AMD EPYC, Intel Xeon).", "optB88-vdW single point on a slab, with a search for lower electronic states (90 atoms): 889 s on 16 vCPUs (AMD EPYC).", "RPBE single point on a slab, with a search for lower electronic states (90 atoms): 1,175 s on 16 vCPUs (AMD EPYC).", "rev-vdW-DF2 single point on a slab, with a search for lower electronic states (103 atoms): 1,396 s on 32 vCPUs (Intel Xeon).", "rev-vdW-DF2 force constants of an adsorbate by finite differences in the DFT code, 3 runs (103 atoms): 824 to 3,613 s each on 16 vCPUs (AMD EPYC, Intel Xeon).", "optB88-vdW single point on a slab, with a search for lower electronic states (103 atoms): 2,157 s on 32 vCPUs (Intel Xeon).", "RPBE single point on a slab, with a search for lower electronic states (103 atoms): 1,346 s on 32 vCPUs (Intel Xeon)."]}